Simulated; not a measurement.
{"material": "P6/mmm LaGa₂(10-11) on P6₃/mmc Ta₄AlC₃(0001)", "family": "joints between two conductors", "design": {"substrate": "Ta4AlC3", "film": "LaGa2", "fit": 1}, "method": "One abrupt interface between two stoichiometric slabs in vacuum, at 0 K, with the film strained to the substrate. Indices are on the axes of each space group's standard setting. Each crystal was relaxed beforehand in r²SCAN+rVV10 in VASP. The learned potential PET-MAD ranked its faces and endings, and with D3 chose the arrangement, and but for magnetic metals and some other magnets set the film's thinning and inner displacements and each slab's far face, which DFT holds as they are. r²SCAN+rVV10 in our DFT code (PAW, 480 eV, dipole correction) relaxed up to 6 Å on each side of the interface, and the same atoms of each slab alone, for up to three pairs of endings. The values are those of the pair with the highest work of separation less the cost of its two cuts, which is the potential's less what the bare slabs gain in DFT.", "check_against_measurements": {"summary": "The works were compared with published values for 30 pairs. The 6 pairs of solid elements, whose values rest on estimated surface energies, were 0.27 J/m² off (root mean square), but the 24 of a metal on a carbide, nitride or boride, mostly measured as liquid drops and then raised by 28% (the median by which the solid metals' calculated surface energies exceed their liquids' measured surface tensions), were 1.3 J/m² too high on average, and their differences hardly beat predicting none (1.15 against 1.26 J/m²). The work functions of 41 faces, nearly all of elements, were 0.31 eV off, and 0.11 eV too low on average. Works between other compounds, and the distance, are unchecked. About a fifth of the library was added after this comparison: most of its magnets, ordered alloys and semimetals, every crystal of over 24 atoms, and those with Pr, Nd or a noble gas.", "properties": {"work of separation": {"bar": "missed, with an error in a change of 1.18 J/m², against a bar of 0.45 and 1.44 for predicting no change", "least_change_taken_as_resolved": "1.45 J/m²"}, "contact potential": {"bar": "missed, with an error in a change of 0.41 eV, against a bar of 0.30 and 0.82 for predicting no change", "least_change_taken_as_resolved": "0.45 eV"}}}, "warnings": ["Nothing tests how far the two crystals would react in time, or whether this interface could be grown. Other faces, endings or oxygen contents can give very different values."], "substrate": {"formula": "Ta4AlC3", "space_group": "P6_3/mmc", "lattice_lengths_A": [3.118, 3.118, 24.13], "face": "(0001)", "cells_in_the_ending": 1, "outer_planes_before_relaxing": "Ta, C at 1.2 Å, Ta at 2.5 Å", "on_the_relaxed_bare_face": "each element's outermost atom lies at a depth of 0.0 Å for Ta, 1.2 Å for C and 9.8 Å for Al", "bare_work_function_eV": 4.92}, "film": {"formula": "LaGa2", "space_group": "P6/mmm", "lattice_lengths_A": [4.283, 4.283, 4.457], "face": "(10-11)", "cells_in_the_ending": 1, "outer_planes_before_relaxing": "Ga, La at 0.5 Å, Ga at 1.0 Å, Ga at 2.9 Å", "on_the_relaxed_bare_face": "each element's outermost atom lies at a depth of 0.0 Å for Ga and 0.3 Å for La", "note": "The lattice lengths are the unstrained crystal's, and the bare levels the strained film's.", "bare_work_function_eV": 3.72}, "fit": "4 cells of LaGa₂(10-11) on 12 of Ta₄AlC₃(0001), with [2-1-1-3] along [11-20], in 101.1 Å² and 156 atoms; the film is strained by +1.6% and +0.1% in the plane and −0.5% along its normal", "values": {"work_of_separation_J_per_m2": 2.92, "shortest_distance_across_A": 2.62, "contact_potential_eV": -1.2}, "standard_errors": {}, "definitions": {"work_of_separation_J_per_m2": "The energy to part the interface into two relaxed slabs, with the film still strained.", "shortest_distance_across_A": "The shortest distance between an atom of the substrate and one of the film.", "contact_potential_eV": "The film's work function less the substrate's, on the bare faces that join."}, "search": ["the learned potential PET-MAD, with D3's dispersion, relaxed 32 placings of 2 pairs of endings, and has a work of separation of 3.33 J/m² for this one", "Ta₄AlC₃ ends, before relaxing and in one cell of its face, in Ta, C at 1.2 Å, Ta at 2.5 Å", "LaGa₂ ends, before relaxing and in one cell of its face, in Ga, La at 0.5 Å, Ga at 1.0 Å, Ga at 2.9 Å"], "other_endings": ["in the same DFT with Ta₄AlC₃ ending in Al, Ta at 2.2 Å, which ranks 0.56 J/m² behind: contact potential −0.71 eV and work of separation 2.39 J/m², with a bare work function of 4.43 eV for Ta₄AlC₃ and Ga–Al nearest across (its joined cell's furthest atom, of Al, moved 0.43 Å)"], "bonding": "shortest distance across 2.62 Å (Ga–Ta, the film's atom first); contacts within 1.17 times their covalent radii and 0.7 Å of both atoms' shortest: Ga–Ta 20.8 per nm² at 2.62–3.25 Å, La–Ta 5.9 per nm² at 2.91–3.41 Å", "structure": {"cell_A": [[-6.237, 0.0, 0.0], [0.0, -16.204, 0.0], [0.0, 0.0, 38.4]], "symbols": "Al Ta C Ta C Ta C Ta Al Ta C Ta C Ta C Ta Al Ta C Ta C Ta C Ta Al Ta C Ta C Ta C Ta Al Ta C Ta C Ta C Ta Al Ta C Ta C Ta C Ta Al Ta C Ta C Ta C Ta Al Ta C Ta C Ta C Ta Al Ta C Ta C Ta C Ta Al Ta C Ta C Ta C Ta Al Ta C Ta C Ta C Ta Al Ta C Ta C Ta C Ta Ga La Ga Ga La Ga Ga La Ga Ga La Ga Ga La Ga Ga La Ga Ga La Ga Ga La Ga Ga La Ga Ga La Ga Ga La Ga Ga La Ga Ga La Ga Ga La Ga Ga La Ga Ga La Ga Ga La Ga Ga La Ga Ga La Ga Ga La Ga", "substrate_atoms": 96, "positions_from_the_learned_potential_A": [[-3.12, -12.61, 7.26], [-4.68, -13.5, 9.45], [-4.68, -11.7, 10.65], [-3.12, -12.6, 11.93], [-4.68, -13.51, 13.26], [-4.64, -11.72, 14.6], [-3.12, -12.59, 15.93], [-4.7, -13.54, 17.1], [-6.24, -12.61, 7.26], [-1.56, -13.5, 9.45], [-1.56, -11.7, 10.65], [-0.0, -12.6, 11.93], [-1.57, -13.51, 13.26], [-1.55, -11.73, 14.6], [-6.21, -12.59, 15.91], [-1.55, -13.46, 17.11], [-1.56, -9.91, 7.26], [-3.12, -10.8, 9.45], [-3.12, -9.0, 10.65], [-1.56, -9.9, 11.93], [-3.11, -10.82, 13.25], [-3.11, -9.02, 14.54], [-1.53, -9.92, 15.83], [-3.07, -10.74, 17.13], [-3.12, -7.21, 7.26], [-4.68, -8.1, 9.45], [-4.68, -6.3, 10.65], [-3.12, -7.2, 11.93], [-4.66, -8.1, 13.24], [-4.64, -6.28, 14.57], [-3.11, -7.17, 15.83], [-4.63, -8.11, 16.98], [-4.68, -9.91, 7.26], [-0.0, -10.8, 9.45], [-0.0, -9.0, 10.65], [-4.68, -9.9, 11.93], [-6.23, -10.82, 13.25], [-6.2, -9.02, 14.53], [-4.62, -9.91, 15.81], [-6.16, -10.73, 17.02], [-6.24, -7.21, 7.26], [-1.56, -8.1, 9.45], [-1.56, -6.3, 10.65], [-0.0, -7.2, 11.93], [-1.55, -8.1, 13.24], [-1.57, -6.26, 14.54], [-6.2, -7.21, 15.78], [-1.54, -8.08, 16.87], [-1.56, -4.51, 7.26], [-3.12, -5.4, 9.45], [-3.12, -3.6, 10.65], [-1.56, -4.5, 11.93], [-3.12, -5.39, 13.23], [-3.13, -3.64, 14.59], [-1.59, -4.52, 15.89], [-3.13, -5.41, 17.28], [-3.12, -1.8, 7.26], [-4.68, -2.7, 9.45], [-4.68, -0.9, 10.65], [-3.12, -1.8, 11.93], [-4.69, -2.7, 13.26], [-4.71, -0.88, 14.58], [-3.14, -1.83, 15.84], [-4.73, -2.71, 16.99], [-4.68, -4.51, 7.26], [-0.0, -5.4, 9.45], [-0.0, -3.6, 10.65], [-4.68, -4.5, 11.93], [-6.23, -5.39, 13.24], [-0.03, -3.59, 14.58], [-4.67, -4.53, 15.89], [-0.01, -5.46, 17.0], [-6.24, -1.8, 7.26], [-1.56, -2.7, 9.45], [-1.56, -0.9, 10.65], [-0.0, -1.8, 11.93], [-1.57, -2.7, 13.26], [-1.58, -0.89, 14.58], [-0.05, -1.77, 15.86], [-1.6, -2.73, 17.06], [-1.56, -15.31, 7.26], [-3.12, -16.2, 9.45], [-3.12, -14.4, 10.65], [-1.56, -15.3, 11.93], [-3.13, -16.19, 13.26], [-3.13, -14.38, 14.6], [-1.58, -15.28, 15.88], [-3.14, -0.03, 17.02], [-4.68, -15.31, 7.26], [-0.0, -16.2, 9.45], [-0.0, -14.4, 10.65], [-4.68, -15.3, 11.93], [-0.01, -16.2, 13.26], [-0.0, -14.39, 14.6], [-4.71, -15.31, 15.9], [-0.09, -0.01, 17.11], [-1.9, -12.92, 31.14], [-5.3, -11.67, 30.88], [-2.14, -10.51, 30.48], [-5.39, -13.95, 28.65], [-2.25, -12.79, 28.0], [-5.36, -11.64, 27.66], [-0.63, -11.08, 25.75], [-5.29, -13.97, 25.28], [-2.15, -12.82, 24.81], [-3.73, -12.24, 22.99], [-0.58, -11.12, 22.47], [-5.38, -14.0, 22.08], [-0.15, -13.74, 19.57], [-3.7, -12.37, 19.97], [-1.05, -11.26, 19.34], [-3.46, -0.77, 31.14], [-0.63, -15.72, 30.88], [-3.7, -14.56, 30.48], [-0.71, -1.79, 28.65], [-3.81, -0.63, 28.0], [-0.68, -15.69, 27.66], [-2.19, -15.13, 25.75], [-0.61, -1.82, 25.28], [-3.7, -0.67, 24.81], [-5.27, -0.12, 23.0], [-2.06, -15.18, 22.46], [-0.67, -1.77, 22.02], [-1.57, -1.26, 19.43], [-4.82, -0.31, 19.95], [-2.27, -15.03, 19.27], [-5.02, -4.82, 31.14], [-2.18, -3.57, 30.88], [-5.26, -2.41, 30.48], [-2.27, -5.84, 28.65], [-5.37, -4.68, 28.0], [-2.24, -3.54, 27.66], [-3.75, -2.97, 25.75], [-2.17, -5.87, 25.28], [-5.26, -4.72, 24.81], [-0.55, -4.12, 22.99], [-3.59, -3.03, 22.53], [-2.12, -5.89, 22.2], [-3.27, -5.4, 20.13], [-0.26, -4.14, 19.88], [-3.41, -3.13, 19.21], [-0.35, -8.87, 31.14], [-3.74, -7.62, 30.88], [-0.58, -6.46, 30.48], [-3.83, -9.9, 28.65], [-0.69, -8.73, 28.0], [-3.8, -7.59, 27.66], [-5.31, -7.02, 25.75], [-3.73, -9.92, 25.28], [-0.59, -8.77, 24.81], [-2.04, -8.28, 22.85], [-5.17, -7.04, 22.47], [-3.86, -9.87, 22.0], [-4.84, -9.56, 19.35], [-1.87, -8.2, 19.72], [-5.12, -6.79, 19.22]], "relaxed_positions_A": [[-3.12, -12.61, 7.26], [-4.68, -13.5, 9.45], [-4.68, -11.7, 10.65], [-3.12, -12.6, 11.93], [-4.69, -13.51, 13.26], [-4.66, -11.71, 14.61], [-3.13, -12.59, 15.92], [-4.72, -13.52, 17.09], [-6.24, -12.61, 7.26], [-1.56, -13.5, 9.45], [-1.56, -11.7, 10.65], [-0.0, -12.6, 11.93], [-1.57, -13.51, 13.26], [-1.55, -11.71, 14.61], [-6.23, -12.58, 15.91], [-1.57, -13.47, 17.09], [-1.56, -9.91, 7.26], [-3.12, -10.8, 9.45], [-3.12, -9.0, 10.65], [-1.56, -9.9, 11.93], [-3.11, -10.81, 13.25], [-3.1, -9.02, 14.57], [-1.54, -9.91, 15.85], [-3.08, -10.75, 17.1], [-3.12, -7.21, 7.26], [-4.68, -8.1, 9.45], [-4.68, -6.3, 10.65], [-3.12, -7.2, 11.93], [-4.67, -8.1, 13.24], [-4.66, -6.29, 14.59], [-3.11, -7.19, 15.86], [-4.64, -8.13, 17.02], [-4.68, -9.91, 7.26], [-0.0, -10.8, 9.45], [-0.0, -9.0, 10.65], [-4.68, -9.9, 11.93], [-6.23, -10.82, 13.25], [-6.22, -9.0, 14.56], [-4.63, -9.91, 15.83], [-6.18, -10.73, 17.04], [-6.24, -7.21, 7.26], [-1.56, -8.1, 9.45], [-1.56, -6.3, 10.65], [-0.0, -7.2, 11.93], [-1.55, -8.09, 13.24], [-1.56, -6.29, 14.58], [-6.2, -7.21, 15.83], [-1.52, -8.09, 16.95], [-1.56, -4.51, 7.26], [-3.12, -5.4, 9.45], [-3.12, -3.6, 10.65], [-1.56, -4.5, 11.93], [-3.12, -5.4, 13.25], [-3.13, -3.61, 14.61], [-1.59, -4.51, 15.9], [-3.11, -5.41, 17.19], [-3.12, -1.8, 7.26], [-4.68, -2.7, 9.45], [-4.68, -0.9, 10.65], [-3.12, -1.8, 11.93], [-4.68, -2.7, 13.26], [-4.71, -0.89, 14.61], [-3.14, -1.82, 15.88], [-4.73, -2.7, 17.03], [-4.68, -4.51, 7.26], [-0.0, -5.4, 9.45], [-0.0, -3.6, 10.65], [-4.68, -4.5, 11.93], [-6.23, -5.4, 13.25], [-0.02, -3.6, 14.6], [-4.67, -4.51, 15.92], [-0.01, -5.46, 17.02], [-6.24, -1.8, 7.26], [-1.56, -2.7, 9.45], [-1.56, -0.9, 10.65], [-0.0, -1.8, 11.93], [-1.57, -2.7, 13.26], [-1.59, -0.91, 14.6], [-0.05, -1.78, 15.88], [-1.58, -2.71, 17.07], [-1.56, -15.31, 7.26], [-3.12, -16.2, 9.45], [-3.12, -14.4, 10.65], [-1.56, -15.3, 11.93], [-3.13, -16.2, 13.26], [-3.13, -14.4, 14.61], [-1.59, -15.29, 15.88], [-3.15, -0.01, 17.04], [-4.68, -15.31, 7.26], [-0.0, -16.2, 9.45], [-0.0, -14.4, 10.65], [-4.68, -15.3, 11.93], [-0.01, -16.2, 13.26], [-0.01, -14.4, 14.61], [-4.72, -15.31, 15.9], [-0.09, 0.01, 17.1], [-1.94, -12.92, 31.27], [-5.33, -11.68, 31.01], [-2.17, -10.52, 30.61], [-5.42, -13.95, 28.78], [-2.28, -12.79, 28.13], [-5.39, -11.64, 27.79], [-0.66, -11.08, 25.88], [-5.32, -13.98, 25.41], [-2.18, -12.83, 24.94], [-3.76, -12.24, 23.14], [-0.52, -11.14, 22.56], [-5.29, -14.03, 22.11], [-0.03, -13.76, 19.53], [-3.54, -12.45, 20.03], [-0.92, -11.27, 19.4], [-3.5, -0.77, 31.27], [-0.66, -15.73, 31.01], [-3.73, -14.57, 30.61], [-0.75, -1.8, 28.78], [-3.84, -0.64, 28.13], [-0.71, -15.69, 27.79], [-2.22, -15.13, 25.88], [-0.64, -1.83, 25.41], [-3.74, -0.67, 24.94], [-5.27, -0.12, 23.12], [-2.02, -15.2, 22.53], [-0.54, -1.83, 22.06], [-1.52, -1.33, 19.48], [-4.76, -0.34, 20.01], [-2.12, -15.11, 19.3], [-5.05, -4.82, 31.27], [-2.22, -3.57, 31.01], [-5.29, -2.41, 30.61], [-2.3, -5.85, 28.78], [-5.4, -4.69, 28.13], [-2.27, -3.54, 27.79], [-3.78, -2.98, 25.88], [-2.2, -5.88, 25.41], [-5.3, -4.73, 24.94], [-0.55, -4.14, 23.12], [-3.59, -3.06, 22.59], [-1.98, -5.95, 22.2], [-3.36, -5.4, 20.29], [-0.27, -4.18, 19.95], [-3.37, -3.18, 19.24], [-0.38, -8.87, 31.27], [-3.78, -7.62, 31.01], [-0.62, -6.46, 30.61], [-3.86, -9.9, 28.78], [-0.72, -8.74, 28.13], [-3.83, -7.59, 27.79], [-5.34, -7.03, 25.88], [-3.76, -9.93, 25.41], [-0.62, -8.78, 24.94], [-2.1, -8.28, 23.01], [-5.14, -7.06, 22.52], [-3.77, -9.94, 22.05], [-4.84, -9.61, 19.39], [-1.87, -8.25, 19.83], [-5.12, -6.82, 19.27]], "largest_force_eV_per_A": 0.043}, "run_times": ["structure search with the learned potential PET-MAD and D3 (156 atoms): 197 s on 16 vCPUs (AMD EPYC).", "r²SCAN+rVV10 relaxation of a slab in our DFT code, 5 runs (60 to 156 atoms): 85 to 1,061 s each on 16 vCPUs (AMD EPYC).", "r²SCAN+rVV10 single point of a slab in our DFT code, 5 runs (60 to 156 atoms): 21 to 461 s each on 16 vCPUs (AMD EPYC, Intel Xeon)."]}